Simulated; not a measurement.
{"formula": "MgGa2SnAs4", "space_group": "I-42m", "property": "surface energy and band edges", "of": {"face": "(1 0 1)", "terminations": ["half a plane of As, with Mg at 0.59 Å beneath it as cut", "half a plane of As, with Ga at 0.71 Å, As at 1.39 Å and Sn at 2.01 Å beneath it as cut"]}, "method": {"name": "r²SCAN+rVV10 on a slab, with HSE06 for the band edges that are marked so", "program": "dft", "known_error": "We haven't tested such a face's values against measurement."}, "notes": ["The surface stress is rough: in our test on one face of a metal, it went from 0.8 to 1.9 N/m with the mesh and the thickness.", "The cut leaves half of one plane on each side, and a face that ends in a whole plane can have very different values.", "The cut breaks 5.2 Ga–As (2.47 Å), 3.9 Mg–As (2.57 Å) and 1.3 Sn–As (2.60 Å) bonds per nm², for the two new faces together.", "The slab's two sides differ, so its energy and stress are their means, and any pair of numbers is in the order of the terminations.", "The slab is bare and stoichiometric. A learned potential (PET-OMat) chose its cut and starting positions, from which r²SCAN+rVV10 relaxed it, with its middle held. A reconstruction may have been missed.", "The remaining notes are on the crystal's structure and ground state.", "With spin–orbit coupling a gap in r²SCAN+rVV10 is usually too narrow, so it needn't be nearer the real one than the gap without."], "caution": "Some of these results are doubtful; see the notes after them.", "structure": {"cell": {"a": 5.819, "c": 11.735}, "sites": [["Mg", "2a", 0, 0, 0], ["Ga", "4d", 0, 0.5, 0.25], ["Sn", "2b", 0, 0, 0.5], ["As", "8i", 0.2471, 0.2471, 0.1333]], "relaxed_in": "r²SCAN+rVV10", "starting_structure": "a calculated one from the Alexandria database", "slab": {"atoms": 64, "thickness_A": 20.9, "surface_cell": {"a": 5.82, "b": 13.1, "gamma": 90.0}}}, "values": {"mean_surface_energy_J_per_m2": 1.01, "ionisation_energy_eV": null, "electron_affinity_eV": null, "mean_tensile_surface_stress_averaged_over_directions_N_per_m": 1.2, "outer_atoms_move_out_from_slab_middle_A": [{"As": -0.14}, {"As": -0.37}]}, "ground_state": {"method": "r²SCAN+rVV10", "program": "dft", "energy_above_hull_meV_per_atom": 24, "magnetic_order": "none"}, "notes_on_the_results": {"notes": ["Once relaxed, the slab seems to have an electric field inside, which tilts its levels from one face to the other. So its levels are unreliable, and aren't given as values.", "Relaxing forms new As–As bonds of 2.64 Å.", "It moves Mg atoms by up to 1.4 Å, so the values are of a face that has rearranged, and may no longer end as it was cut.", "The slab has no gap, because its faces have states of their own or charge passes between them. Moments or a larger reconstruction could open a gap and lower the energy.", "The values leave out spin–orbit coupling, which takes the crystal's gap from 0.82 to 0.72 eV, and can move both band edges.", "Another cut of this face gives 1.07 J/m², as the mean of its two sides.", "Another cut of this face gives 1.03 J/m².", "The remaining notes are on the crystal's structure and ground state.", "At its size, the gap in r²SCAN+rVV10 is typically 20 to 40% too narrow, by our tests, and can be under half the real one."]}, "run_times": {"this_property": ["The learned potential PET-OMat, first guess at the structure, which DFT may not use (8 atoms): 12 s on 4 vCPUs (AMD EPYC).", "The learned potential PET-OMat, screening and relaxations of candidate slabs, 3 runs (at most 128 atoms): from 69 s (1 face) to 4.5 min (13 faces) on 16 vCPUs (AMD EPYC), summing to 7.1 min.", "r²SCAN+rVV10 single point, 21 runs: from 12 s (24 atoms, 16 k-points, cell with vacuum) to 5.0 min (64 atoms, 50 k-points, cell with vacuum) on 16 vCPUs, summing to 22 min.", "r²SCAN+rVV10 single point, 6 runs: from 18 s (8 atoms, 140 k-points) to 57 s (24 atoms, 9 k-points, cell with vacuum) on 4 vCPUs, summing to 3.1 min.", "r²SCAN+rVV10 single point (8 atoms, 144 k-points): 16 s on 4 vCPUs (Intel Xeon 6975P-C).", "r²SCAN+rVV10 relaxation in a fixed cell (24 atoms, 16 k-points, cell with vacuum, 6 steps): 4 s on one H100 GPU.", "r²SCAN+rVV10 relaxation in a fixed cell, 10 runs (cell with vacuum): from 19 s (32 atoms, 16 k-points, 2 steps) to 8.2 min (64 atoms, 21 k-points, 9 steps) on 16 vCPUs, summing to 18 min.", "r²SCAN+rVV10 single point with band energies, 4 runs (cell with vacuum): from 52 s (40 atoms, 16 k-points, bands at 20 k-points) to 1.9 min (64 atoms, 15 k-points, bands at 18 k-points) on 16 vCPUs, summing to 5.2 min.", "r²SCAN+rVV10 single point with band energies, 2 runs (8 atoms, bands at 1 k-point): 5 s (75 k-points) and 6 s (5×5×5 k-mesh) on 4 vCPUs (AMD EPYC).", "HSE06 single point with band energies (8 atoms, 75 k-points, bands at 1 k-point): 19 s on 16 vCPUs (AMD EPYC).", "HSE06 single point, 5 runs (cell with vacuum): from 36 s (24 atoms, 9 k-points) to 6.9 min (48 atoms, 8 k-points) on 16 vCPUs (AMD EPYC), summing to 13 min.", "Together these used 18 vCPU-hours and 4 s of an H100.", "These runs were for 6 cuts of its faces together."]}}